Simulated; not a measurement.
{"film": "amorphous Ta₃N₅", "guest": "Sb", "charge": "+3", "method": "Plane-wave PAW DFT in our DFT code, at Γ, in fixed periodic cells with one added atom of the guest. Many starts were proposed by a learned potential, and r²SCAN found every structure here, with a cutoff of 330 eV, coarse grids and a held total spin. Energies are single points at those structures, with a free spin and the program's search for lower electronic states, in r²SCAN, r²SCAN+rVV10 and PBEsol at 570 eV, and in HSE06 and DD-PBE0 at 510 eV. (The cutoffs are smooth, and the program's warnings quote their upper ends, 10% higher.) Another method may prefer another site, spin or path than r²SCAN's. DD-PBE0 is PBE0 with 1/ε∞ of exact exchange, here 0.11. A full shell with a wide gap was tested for a magnetic state only in r²SCAN. There is no spin–orbit coupling, and no thermal or zero-point term. A cell's highest filled and lowest empty Kohn–Sham levels are given where they lie at the guest, shifted for its images, which can put them outside the gap.", "cells": "The film is modelled by 5 periodic cells, with no surface, which were chosen from 8 for a low energy and a wide gap. They were quenched from the melt, with springs to keep hot anions from pairing: 3 by the learned potential NEP89, under 1 GPa, at a median of about 40 K/ps and 2 by the learned potential PET-MAD-S 1.6 at a median of about 300 K/ps. The learned potential PET-MAD-S 1.6 then annealed each briefly and kept whichever of 230 or more local disturbances lowered it, and r²SCAN+rVV10 relaxed it to zero stress. This record uses 2 of them.", "check_against_measurements": "This film and charge haven't been checked. In the method's main check, which it missed, singly charged ions' barriers in SiO₂ and As₂Se₃ were about a quarter too low. Six looser comparisons were from 56% too low to 31% too high, and four disputed or doubtful measurements were missed by factors of 2 to 9.", "known_errors": "Cells' barriers scatter by a median 21% of their mean. A missed chain leaves a barrier too high, and a missed site too low. Searched twice as hard from another seed, 11 barriers under 2.8 eV moved by a mean of 7% (37% at worst). Higher ones are usually too high: 11 moved by a mean of 12% (39% at worst), mostly downwards. The RPA, at r²SCAN's structures, differed from 113 full shells' barriers by a mean of 4%, and VASP's r²SCAN from 14 barriers by 1%. In cells four times as large, 9 barriers at charge +1 moved by a mean of 1.4%, and 3 other saddles weren't found again. Real films have rarer and deeper traps, and other defects, than a few small cells do.", "film_alone": {"atoms_in_a_cell": {"N": 70, "Ta": 42}, "density_g_per_cm3": 10.28, "r²SCAN_permittivity_at_Γ_as_a_median_of_three_cells": {"static": 42.15, "optical": 8.98}, "gap_at_Γ_eV": {"r²SCAN": 1.71, "r²SCAN+rVV10": 1.7, "PBEsol": 1.41, "HSE06": 2.33, "DD-PBE0": 2.14}}, "definitions": "A cell's barrier is the highest top on the lowest chain of hops found that takes the guest from its lowest site to a site at least 10 Å away, and counts from the lowest site. The search, in r²SCAN, pulled the guest from the low sites in many directions, ran elastic bands between some of them, converged the saddles that mattered, and relaxed to both sides of each. The other methods were run only at the first site and r²SCAN's one or two highest tops, so they can miss their own highest. It's that atom's own barrier, with no field and no other defect. The charge is the whole cell's, and the barrier has no correction for its images. The film's strain energy is that of its atoms as they stand, with the guest taken away, over the untouched film. Its lasting change compares the last site with the first, each emptied and relaxed. Two of the film's atoms count as bonded up to 0.33 Å over their covalent radii's sum, unless both are Si, Ge, B or P and they share two or more N, O or C neighbours. A bond is listed as broken or made only if their distance also changes by over 0.5 Å, and a metal's contacts with metals, Si or Ge aren't listed.", "this_charge's_mean_energy_over_the_stablest_at_mid-gap_eV": {"r²SCAN": 0.0, "HSE06": 0.05}, "mean_barrier_eV": {"r²SCAN": 4.71, "r²SCAN+rVV10": 4.73, "PBEsol": 4.3, "HSE06": 4.74, "DD-PBE0": 4.64}, "methods_spread_percent_of_r²SCAN's": 9, "methods_agree_on_the_cells'_order": true, "rates": {"about": "log₁₀ of the rate a second of such a move, from each method's mean barrier, with an assumed prefactor of 10¹³ a second, no field, and the film and the charge unchanged. An error of 0.2 eV is 1.5 powers of ten at 400 °C.", "100 °C": {"r²SCAN": -50.6, "r²SCAN+rVV10": -50.9, "PBEsol": -45.1, "HSE06": -51.0, "DD-PBE0": -49.7, "r²SCAN's_slowest_and_fastest_cells": [-56.0, -45.1]}, "400 °C": {"r²SCAN": -22.3, "r²SCAN+rVV10": -22.4, "PBEsol": -19.2, "HSE06": -22.5, "DD-PBE0": -21.7, "r²SCAN's_slowest_and_fastest_cells": [-25.3, -19.2]}}, "by_cell": {"cell 1": {"search": "6 paths that a learned potential proposed, 240 pulls and 7 bands met 69 sites and 29 converged saddles, in 10,580 force calls, of which the last 4,724 gained little or nothing.", "barrier_eV": {"r²SCAN": 4.3, "r²SCAN+rVV10": 4.33, "PBEsol": 3.89, "HSE06": 4.35, "DD-PBE0": 4.2}, "r²SCAN": {"lowest_site": {"film's_bonds_changed": {"broken": {"Ta–N": 2}, "made": {"Ta–N": 1}}, "neighbours_Å": "N 2.10, N 2.11, N 2.23", "guest's_Bader_charge_e": 1.71, "cell's_moment_μB": 0, "film's_strain_energy_eV": 2.5, "atoms_within_3.6_Å_of_the_guest_xyz": "N -2.08 -0.09 -0.25; N -0.19 -0.36 2.07; N -0.54 -2.16 0.06; N -0.17 -1.15 -2.54; N 2.21 -1.74 -0.57; N 2.28 1.59 -0.82; N -1.41 2.57 -0.58; Ta 0.48 -2.31 2.02; Ta -2.12 -0.99 -2.18; Ta -2.77 1.68 0.47; Ta -2.60 -1.82 1.02; Ta 3.26 -0.15 -0.83"}, "highest_top": {"distance_from_the_lowest_site_Å": 9.8, "film's_bonds_changed_since_then": {"broken": {"Ta–N": 10}, "made": {"Ta–N": 14}}, "neighbours_Å": "N 2.00, N 2.04, N 2.09, Ta 2.79", "guest's_Bader_charge_e": 1.67, "cell's_moment_μB": 0, "film's_strain_energy_eV": 5.97, "atoms_within_3.6_Å_of_the_guest_xyz": "N -1.26 1.46 0.53; N 0.55 -0.64 1.86; N 0.23 -0.59 -1.99; N -1.91 -1.99 0.44; Ta 1.57 1.35 -1.87; N 2.38 -1.88 -0.33; Ta -0.82 1.74 2.50; Ta 1.65 -2.37 1.57; Ta 1.27 -2.39 -1.98; N -2.79 0.22 -1.88; N 1.14 2.42 2.32"}, "hops": [{"top_eV": 4.25, "neighbours_at_the_top_Å": "N 1.95, N 1.99, N 2.35, N 2.65, Ta 2.68", "next_site_eV": 2.5, "neighbours_there_Å": "N 1.98, N 2.12, N 2.26, N 2.61", "guest_moves_Å": 4.0, "film's_largest_move_Å": 0.8, "lesser_sites_passed": 3}, {"top_eV": 4.19, "neighbours_at_the_top_Å": "N 1.98, N 2.13, N 2.14, Ta 3.04", "next_site_eV": 2.15, "neighbours_there_Å": "N 2.01, N 2.16, N 2.17, N 2.58, N 2.60, Ta 2.78", "guest_moves_Å": 3.5, "film's_largest_move_Å": 0.8, "lesser_sites_passed": 2}, {"top_eV": 3.62, "neighbours_at_the_top_Å": "N 1.93, N 2.16, N 2.49, Ta 2.95", "next_site_eV": 1.63, "neighbours_there_Å": "N 2.06, N 2.12, N 2.14, N 2.56, N 2.65", "guest_moves_Å": 4.0, "film's_largest_move_Å": 1.0}, {"top_eV": 2.39, "neighbours_at_the_top_Å": "N 2.10, N 2.14, N 2.25, N 2.38, N 2.44", "next_site_eV": 2.08, "neighbours_there_Å": "N 2.11, N 2.12, N 2.28, N 2.43, N 2.52", "guest_moves_Å": 0.2, "film's_largest_move_Å": 1.0}, {"top_eV": 3.4, "neighbours_at_the_top_Å": "N 2.02, N 2.14, N 2.17, N 2.66, N 2.68", "next_site_eV": 2.71, "neighbours_there_Å": "N 2.04, N 2.05, N 2.10, N 2.67, Ta 2.92", "guest_moves_Å": 2.2, "film's_largest_move_Å": 1.0, "lesser_sites_passed": 1}, {"top_eV": 4.3, "neighbours_at_the_top_Å": "N 2.00, N 2.04, N 2.09, Ta 2.79", "next_site_eV": 0.89, "neighbours_there_Å": "N 2.06, N 2.12, N 2.14", "guest_moves_Å": 3.2, "film's_largest_move_Å": 0.8, "lesser_sites_passed": 1}], "film's_bonds_changed_at_the_end": {"broken": {"Ta–N": 8}, "made": {"Ta–N": 10}}, "lasting_change_in_the_film_eV": 0.94}}, "cell 2": {"search": "5 paths that a learned potential proposed, 303 pulls and 13 bands met 173 sites and 38 converged saddles, in 17,409 force calls, of which the last 5,055 gained little or nothing.", "barrier_eV": {"r²SCAN": 5.11, "r²SCAN+rVV10": 5.14, "PBEsol": 4.71, "HSE06": 5.13, "DD-PBE0": 5.07}, "r²SCAN": {"lowest_site": {"film's_bonds_changed": {"broken": {"Ta–N": 2}, "made": {"Ta–N": 5}}, "neighbours_Å": "N 2.08, N 2.13, N 2.26, N 2.36", "guest's_Bader_charge_e": 1.75, "cell's_moment_μB": 0, "film's_strain_energy_eV": 2.41, "atoms_within_3.6_Å_of_the_guest_xyz": "N 0.20 0.72 1.94; N 1.91 0.93 -0.09; N 1.20 -1.79 0.67; N -0.96 2.12 -0.40; Ta 2.30 0.33 1.90; N -0.07 0.62 -3.03; N 0.47 -2.38 -2.23; Ta -0.74 2.62 1.89; Ta -1.48 1.98 -2.23; N -1.86 -2.71 -0.55; N -3.46 -0.09 -0.23; N -0.13 -1.56 3.12; Ta 0.01 -3.47 -0.66"}, "highest_top": {"distance_from_the_lowest_site_Å": 4.9, "film's_bonds_changed_since_then": {"broken": {"Ta–N": 5}, "made": {"Ta–N": 3}}, "neighbours_Å": "N 1.91, N 2.00, N 2.42, N 2.67, Ta 2.69, Ta 3.02", "guest's_Bader_charge_e": 1.65, "cell's_moment_μB": 0, "film's_strain_energy_eV": 5.3, "atoms_within_3.6_Å_of_the_guest_xyz": "N 0.04 1.07 1.59; N 0.76 1.58 -0.97; N 1.21 -0.83 -1.93; N 0.49 -2.41 1.04; Ta 0.08 -2.50 -1.00; N -1.58 -0.15 -2.23; N -2.42 -0.39 1.34; Ta -0.03 2.90 0.57; Ta -1.44 -2.06 1.67; Ta 0.05 0.84 -2.94; N -1.84 -2.43 -0.43; Ta 3.04 -0.42 -1.02; N -1.86 2.66 0.29; Ta -1.97 1.41 2.18; N 3.16 -0.05 0.84"}, "hops": [{"top_eV": 3.06, "neighbours_at_the_top_Å": "N 2.08, N 2.08, N 2.20, N 2.41", "next_site_eV": 2.72, "neighbours_there_Å": "N 2.00, N 2.02, N 2.03, N 2.49, Ta 2.75", "guest_moves_Å": 3.3, "film's_largest_move_Å": 0.9, "lesser_sites_passed": 3}, {"top_eV": 5.11, "neighbours_at_the_top_Å": "N 1.91, N 2.00, N 2.42, N 2.67, Ta 2.69, Ta 3.02", "next_site_eV": 4.15, "neighbours_there_Å": "N 2.08, N 2.08, N 2.25, N 2.31, N 2.41, Ta 2.98", "guest_moves_Å": 2.8, "film's_largest_move_Å": 0.7, "lesser_sites_passed": 1}, {"top_eV": 4.45, "neighbours_at_the_top_Å": "N 2.06, N 2.15, N 2.15, N 2.27", "next_site_eV": 3.74, "neighbours_there_Å": "N 2.03, N 2.07, N 2.10, N 2.26", "guest_moves_Å": 0.7, "film's_largest_move_Å": 1.2, "lesser_sites_passed": 1}, {"top_eV": 5.09, "top_is": "the highest point of a pull or a band, as no saddle converged", "neighbours_at_the_top_Å": "N 2.11, N 2.18, N 2.18, N 2.18, N 2.34", "next_site_eV": 2.22, "neighbours_there_Å": "N 2.02, N 2.03, N 2.14, N 2.47, N 2.64, Ta 2.90", "guest_moves_Å": 1.4, "film's_largest_move_Å": 2.3, "lesser_sites_passed": 1}, {"top_eV": 4.27, "neighbours_at_the_top_Å": "N 2.07, N 2.08, N 2.15, N 2.41", "next_site_eV": 1.93, "neighbours_there_Å": "N 2.00, N 2.04, N 2.15, N 2.61, N 2.70, Ta 2.89", "guest_moves_Å": 3.3, "film's_largest_move_Å": 1.5, "lesser_sites_passed": 2}, {"top_eV": 3.27, "neighbours_at_the_top_Å": "N 1.95, N 2.13, N 2.63, N 2.63, N 2.69", "next_site_eV": 1.18, "neighbours_there_Å": "N 2.01, N 2.07, N 2.29, N 2.53", "guest_moves_Å": 3.1, "film's_largest_move_Å": 0.6}], "film's_bonds_changed_at_the_end": {"broken": {"Ta–N": 18}, "made": {"Ta–N": 17}}, "lasting_change_in_the_film_eV": 1.0}}}, "doubts": ["Some of these results are doubtful; see the notes after them."], "notes_on_the_results": {"doubts": ["In cell 1 the guest leaves the film damaged, so a lower way probably exists, which may be a collective one."]}, "run_times": ["further relaxations at one charge, in r²SCAN at the searches' cutoff, in our DFT code, 2 runs (113 atoms): 93 to 110 s each on one H100.", "a stretch of the search for hops, in r²SCAN at the searches' cutoff, in our DFT code, 4 runs (113 atoms): 387 to 1,343 s each on one H100.", "searches for saddles and their ends with a learned potential, and not DFT, 4 runs (113 atoms): 652 to 686 s each on one shared H100.", "saddles from proposed paths, in r²SCAN at the searches' cutoff, in our DFT code, 2 runs (113 atoms): 183 to 208 s each on one H100.", "single points in r²SCAN, with the search for lower states, in our DFT code, 8 runs (112 to 113 atoms): 288 to 1,468 s each on 8 vCPUs (AMD EPYC 9755).", "single points in r²SCAN, then r²SCAN+rVV10, then PBEsol, with the search for lower states, in our DFT code, 6 runs (113 atoms): 279 to 891 s each on 8 vCPUs (AMD EPYC 9755).", "single points in HSE06, then DD-PBE0, with the search for lower states, in our DFT code, 6 runs (113 atoms): 18 to 55 s each on one H100.", "relaxations of the film with the guest taken out, in r²SCAN at the searches' cutoff, in our DFT code, 2 runs (112 atoms): 381 to 579 s each on 4 vCPUs (AMD EPYC 9755)."]}